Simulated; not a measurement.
{"formula": "(NH4)6Sb4(SO4)3F12", "space_group": "P3", "property": "formation and cohesive energy", "units": {"formation energy": "eV per atom", "cohesive energy": "eV per atom"}, "notes": ["These energies are for 0 K, without zero-point motion, and without spin–orbit coupling unless their method names it.", "A method without structure_from relaxed the crystal itself. Its time sums all of its runs on this crystal, with any search of magnetic orders. A method with structure_from starts from that ground state, whose runs its time leaves out, and so does one with relaxed_again_from, which then relaxes the crystal by its own method. Runs on elements and free atoms, which many crystals share, are mostly left out too. Machines differ, so like runs' times can differ severalfold. K-points are counted before symmetry."], "caution": "Some of these results are doubtful; see the notes after them.", "calculated": {"the local density approximation": [{"method": "LDA", "program": "dft", "notes": ["Its PAW files were made for PBE, and in tests two programs' LDA formation energies typically differed by 0.01 eV per atom, and by 0.02 in oxides."], "values": {"formation energy": -1.488}, "vCPU_hours": 3.6, "longest_run": "LDA single point with band energies (183 atoms, 6 k-points, bands at 20 k-points): 2.8 min on 16 vCPUs (Intel Xeon)"}], "GGAs": [{"method": "BLYP", "program": "dft", "caution": "Some of these results are doubtful; see the notes after them.", "values": {"formation energy": -1.161}, "vCPU_hours": 7.0, "longest_run": "BLYP relaxation (183 atoms, 9 k-points, 28 steps): 7.3 min on 16 vCPUs (Intel Xeon)"}, {"method": "PBE", "program": "dft", "caution": "Some of these results are doubtful; see the notes after them.", "values": {"formation energy": -1.232}, "vCPU_hours": 4.5, "longest_run": "PBE relaxation (183 atoms, 9 k-points, 16 steps): 3.5 min on 16 vCPUs (AMD EPYC)"}, {"method": "PBEsol", "program": "dft", "values": {"formation energy": -1.31}, "vCPU_hours": 4.5, "longest_run": "PBEsol single point with band energies (183 atoms, 9 k-points, bands at 19 k-points): 3.5 min on 16 vCPUs (Intel Xeon)"}, {"method": "revPBE", "program": "dft", "caution": "Some of these results are doubtful; see the notes after them.", "values": {"formation energy": -1.125}, "vCPU_hours": 10.0, "longest_run": "revPBE single point with band energies (183 atoms, 6 k-points, bands at 42 k-points): 8.3 min on 16 vCPUs (Intel Xeon)", "notes_on_the_results": {"notes": ["Its layers, chains or molecules are all but unbound in this functional, so its volume probably depends on where the relaxation stopped."]}}, {"method": "RPBE", "program": "dft", "caution": "Some of these results are doubtful; see the notes after them.", "values": {"formation energy": -1.128}, "vCPU_hours": 7.6, "longest_run": "RPBE relaxation (183 atoms, 9 k-points, 14 steps): 5.8 min on 16 vCPUs (Intel Xeon)", "notes_on_the_results": {"notes": ["Its layers, chains or molecules are all but unbound in this functional, so its volume probably depends on where the relaxation stopped."]}}], "GGAs with dispersion forces": [{"method": "PBE+D3", "program": "dft", "values": {"formation energy": -1.272}, "vCPU_hours": 3.7, "longest_run": "PBE+D3 single point with band energies (183 atoms, 9 k-points, bands at 20 k-points): 2.4 min on 16 vCPUs (Intel Xeon)"}, {"method": "revPBE+D3", "program": "dft", "values": {"formation energy": -1.196}, "vCPU_hours": 4.4, "longest_run": "revPBE+D3 relaxation (183 atoms, 9 k-points, 13 steps): 3.0 min on 16 vCPUs (Intel Xeon)"}], "meta-GGAs": [{"method": "r²SCAN", "program": "dft", "values": {"formation energy": -1.314, "cohesive energy": 3.75}, "vCPU_hours": 7.3, "longest_run": "r²SCAN single point with band energies (183 atoms, 9 k-points, bands at 26 k-points): 6.6 min on 16 vCPUs (Intel Xeon)"}, {"method": "r²SCAN+D3", "program": "dft", "values": {"formation energy": -1.337}, "vCPU_hours": 3.4, "longest_run": "r²SCAN+D3 single point with band energies (183 atoms, 9 k-points, bands at 26 k-points): 3.0 min on 16 vCPUs (AMD EPYC)"}, {"method": "r²SCAN+D4", "program": "dft", "values": {"formation energy": -1.336}, "vCPU_hours": 6.0, "longest_run": "r²SCAN+D4 single point with band energies (183 atoms, 9 k-points, bands at 26 k-points): 4.9 min on 16 vCPUs (Intel Xeon)"}, {"method": "r²SCAN+rVV10", "program": "dft", "values": {"formation energy": -1.348, "cohesive energy": 3.81}, "vCPU_hours": 4.6, "longest_run": "r²SCAN+rVV10 single point with band energies (183 atoms, 9 k-points, bands at 26 k-points): 4.4 min on 16 vCPUs (Intel Xeon)"}, {"method": "r²SCAN+rVV10, corrected for spin–orbit coupling", "program": "dft", "structure_from": "r²SCAN+rVV10", "spin_orbit_shift_from": {"formation energy": "r²SCAN+rVV10+SOC"}, "values": {"formation energy": -1.345}, "vCPU_hours": 3.8, "longest_run": "r²SCAN+rVV10+SOC single point with band energies (183 atoms, 9 k-points, bands at 7 k-points): 14 min on 16 vCPUs (Intel Xeon)"}, {"method": "r²SCAN, corrected for spin–orbit coupling", "program": "dft", "structure_from": "r²SCAN", "spin_orbit_shift_from": {"formation energy": "r²SCAN+SOC"}, "values": {"formation energy": -1.311}, "vCPU_hours": 1.4, "longest_run": "r²SCAN+SOC single point with band energies (183 atoms, 9 k-points, bands at 7 k-points): 5.4 min on 16 vCPUs (AMD EPYC)"}], "hybrid functionals": [{"method": "HSE06", "program": "dft", "caution": "Some of these results are doubtful; see the notes after them.", "values": {"formation energy": -1.278}, "vCPU_hours": 11, "longest_run": "r²SCAN single point with band energies (183 atoms, 9 k-points, bands at 26 k-points): 5.2 min on 16 vCPUs (Intel Xeon)"}, {"method": "HSE06+D3", "program": "dft", "values": {"formation energy": -1.306}, "vCPU_hours": 12, "longest_run": "HSE06 single point with band energies (183 atoms, 3 k-points, bands at 3 k-points): 8.4 min on 32 vCPUs (Intel Xeon)"}, {"method": "HSEsol", "program": "dft", "values": {"formation energy": -1.339}, "vCPU_hours": 76, "longest_run": "HSEsol relaxation (183 atoms, 2 k-points, 11 steps): 1.7 h on 32 vCPUs (Intel Xeon)"}, {"method": "PBE0", "program": "dft", "caution": "Some of these results are doubtful; see the notes after them.", "values": {"formation energy": -1.281}, "vCPU_hours": 12, "longest_run": "PBE0 single point with band energies (183 atoms, 3 k-points, bands at 2 k-points): 6.1 min on 32 vCPUs (Intel Xeon)"}, {"method": "r²SCAN0", "program": "dft", "values": {"formation energy": -1.341}, "vCPU_hours": 12, "longest_run": "r²SCAN0 single point with band energies (183 atoms, 3 k-points, bands at 2 k-points): 7.3 min on 32 vCPUs (Intel Xeon)"}, {"method": "r²SCANh", "program": "dft", "values": {"formation energy": -1.324}, "vCPU_hours": 12, "longest_run": "r²SCANh single point with band energies (183 atoms, 3 k-points, bands at 2 k-points): 8.7 min on 32 vCPUs (Intel Xeon)"}, {"method": "HSE06, corrected for spin–orbit coupling", "program": "dft", "structure_from": "HSE06", "spin_orbit_shift_from": {"formation energy": "r²SCAN+SOC"}, "caution": "Some of these results are doubtful; see the notes after them.", "values": {"formation energy": -1.275}, "vCPU_hours": 6.5, "longest_run": "HSE06+SOC single point (183 atoms, 3 k-points): 10 min on 32 vCPUs (AMD EPYC)"}]}, "without_a_value": [{"methods": ["B3LYP"], "why": "It ran, and gave no value of this that we count. Its report says: Elemental Sb couldn't be calculated in B3LYP, so there is no formation energy."}], "notes_on_the_results": {"notes": ["The starting structure is one from the Crystallography Open Database (Waskowska and Lis, Acta Crystallographica C (39,1983-), 1988), to which we added H by geometry, and in which we moved one misplaced Sb site, with 183 atoms in the primitive cell."], "notes_on_several_methods": [{"methods": ["BLYP", "PBE", "revPBE", "RPBE", "HSE06", "PBE0", "HSE06, corrected for spin–orbit coupling"], "note": "Its relaxation moved far from the starting structure, so its bonding may differ from the real crystal's."}]}}